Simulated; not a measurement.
{"formula": "Y12Ni6Zn", "space_group": "Im-3", "property": "magnetic moments under pressure", "method": {"name": "r²SCAN, from cells of slightly less and more volume with the shape and atoms relaxed, at 0 K", "program": "dft", "known_error": "In our tests of r²SCAN on three strongly magnetic metals, the net moment's fall with pressure was within 12% of the measured one in two of them, but three times too small in YFe₂, and in 29 crystals whose d ln m/d ln V was 1 or more, another meta-GGA found no magnetic order in half, and typically differed by a factor of two in the rest."}, "caution": "The crystal's structure or ground state is in some doubt; see the notes after the results.", "values": {"log_moment_slope_with_log_volume": 6.14, "hydrostatic_bulk_modulus_GPa": 56.2}, "structure": {"cell": {"a": 9.677}, "sites": [["Y", "24g", 0, 0.1872, 0.3015], ["Ni", "12e", 0.1213, 0, 0.5], ["Zn", "2a", 0, 0, 0]], "relaxed_in": "r²SCAN", "starting_structure": "a calculated one from the Alexandria database"}, "ground_state": {"method": "r²SCAN", "program": "dft", "energy_above_hull_meV_per_atom": 16, "magnetic_order": "ferromagnetic", "kind_of_order_is_decided_in_this_method": false}, "notes_on_the_results": {"notes": ["With 2% less and more volume (steps of 0.02 in ln V), and the shape and atoms relaxed, in the same magnetic order, the pressure changes by +1.17 and −1.08 GPa, which is a bulk modulus of 56.2 GPa.", "The integral of the spin density's size, which is 0.11 μB per atom, changes by −14.07% when squeezed and by +10.49% when stretched, so d ln m/d ln V is 6.14. The net moment changes by −0.269 and +0.208 μB per formula unit.", "The remaining notes are on the crystal's structure and ground state.", "The magnetic order is undecided, since the lowest states are too close to rank with confidence. DFT often gives a metal weak moments that the real one lacks, so this one's may not be real."]}, "run_times": {"this_property": ["r²SCAN relaxation in a fixed cell, 3 runs (19 atoms, 6×6×6 k-mesh, spin-polarised): from 32 s (1 step) to 57 s (4 steps) on 16 vCPUs (AMD EPYC), summing to 2.4 min."]}}